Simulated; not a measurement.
{"formula": "Mg2TiIr5Si2", "space_group": "P4/mbm", "property": "plasma frequency and Fermi velocity", "method": {"name": "r²SCAN", "program": "The DFT code and BoltzTraP2 26.3.1", "known_error": "In our tests on 28 metals, its plasma frequencies missed the measured ones by 13% in the median and were mostly too high, most of all in the magnets Fe and FeSn, at 1.7 and 2.6 times the measured."}, "notes": ["BoltzTraP2 interpolated the bands from 489 irreducible k-points. The sums over the Fermi surface are at 300 K, without spin–orbit coupling. The plasma frequency is Drude's, unscreened. All electrons are taken to have one mean free path λ, which isn't calculated. Correlations that make electrons heavier are left out."], "caution": "Some of these results are doubtful; see the notes after them.", "structure": {"cell": {"a": 9.441, "c": 3.353}, "sites": [["Mg", "4g", 0.172, 0.672, 0], ["Ti", "2a", 0, 0, 0], ["Ir", "2c", 0, 0.5, 0.5], ["Ir", "8j", 0.0721, 0.2051, 0.5], ["Si", "4g", 0.3719, 0.8719, 0]], "relaxed_in": "r²SCAN", "starting_structure": "a calculated one from the Alexandria database"}, "values": {"plasma_frequency_eV": 4.09, "rms_fermi_velocity_1e5_m_per_s": 6.39, "resistivity_times_mean_free_path_1e-16_ohm_m2": 19.7, "lowest_plasma_frequency_eV": 1.69, "highest_plasma_frequency_eV": 6.66, "resistivity_times_mean_free_path_along_best_axis_1e-16_ohm_m2": 7.75, "resistivity_times_mean_free_path_along_worst_axis_1e-16_ohm_m2": 87.0}, "ground_state": {"method": "r²SCAN", "program": "dft", "energy_above_hull_meV_per_atom": 92, "magnetic_order": "none"}, "notes_on_the_results": {"notes": ["The plasma frequency is 1.69 eV in the ab plane and 6.66 along c, with a root mean square of 4.09. On their own k-mesh, these sums have 0.23 states per eV and atom at the Fermi level.", "The resistivity times λ is 87.0 × 10⁻¹⁶ Ω m² in the ab plane and 7.75 along c, with a harmonic mean of 19.7.", "Its free electrons move almost only along one direction. Such a metal often opens a gap by a Peierls distortion, which needs a larger cell or less symmetry than the relaxation allows."]}, "run_times": {"this_property": ["r²SCAN single point with band energies, 7 runs (20 atoms, 144 k-points): from 13 s (bands at 40 k-points) to 47 s (bands at 489 k-points) on 16 vCPUs, summing to 3.3 min.", "BoltzTraP2, band interpolation and Boltzmann transport, 4 runs (20 atoms): from 3 s (12 bands, 40 irreducible k-points) to 5 s (13 bands, 489 irreducible k-points) on 4 vCPUs (Intel Xeon), summing to 14 s.", "Together these used 53 vCPU-minutes."]}}